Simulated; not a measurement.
{"formula": "TcH3C2O2Cl2", "space_group": "P-1", "property": "band gap", "method": {"name": "HSE06, without phonons or spin–orbit coupling", "program": "dft", "known_error": "In our one test on a magnet of a 4d or 5d metal HSE06's gap was about 2 eV wider than the measured one, and in 44 magnetic insulators of 3d metals it missed by 0.7 eV on average."}, "notes": ["Whether the gap is direct is judged in the zone of the magnetic cell, which is twice as large as the crystal's primitive cell and folds its bands.", "Excitations within a partly filled d shell can absorb light far below this gap.", "An atomic sphere holds only a third to three quarters of a 4d or 5d ion's spin.", "The remaining notes are on the crystal's structure and ground state.", "r²SCAN+rVV10 can choose the wrong magnetic order, or give one to a crystal that really has none."], "structure": {"cell": {"a": 6.096, "b": 6.379, "c": 8.077, "alpha": 111.21, "beta": 97, "gamma": 108.58}, "sites": [["Tc", "2i", 0.1638, 0.0239, 0.4586], ["H", "2i", 0.2379, 0.7792, -0.031], ["H", "2i", 0.5219, 0.7583, 0.9555], ["H", "2i", 0.3416, 0.6225, 0.0777], ["C", "2i", 0.2158, 0.432, 0.7895], ["C", "2i", 0.3398, 0.6641, 0.9578], ["O", "2i", 0.0068, 0.6922, 0.2401], ["O", "2i", 0.3324, 0.3535, 0.6783], ["Cl", "2i", 0.135, 0.2025, 0.2613], ["Cl", "2i", 0.355, 0.8554, 0.6101]], "relaxed_in": "r²SCAN+rVV10", "starting_structure": "a measured one from the Crystallography Open Database"}, "values": {"band_gap_eV": 2.95, "gap_type": "indirect, but nearly direct", "least_direct_gap_eV": 2.96, "sizes_of_the_largest_moments_within_atomic_spheres_μB": {"Tc": 1.04}}, "ground_state": {"method": "r²SCAN+rVV10", "program": "dft", "energy_above_hull_meV_per_atom": 75, "band_gap_eV": 1.63, "magnetic_order": "antiferromagnetic"}, "run_times": {"this_property": ["HSE06 single point with band energies (40 atoms, 18 k-points, bands at 9 k-points, spin-polarised): 70 s on 32 vCPUs (AMD EPYC)."]}}